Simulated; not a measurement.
{"formula": "Eu5Cd2Sb5F", "space_group": "Cmcm", "property": "plasma frequency and Fermi velocity", "method": {"name": "r²SCAN+rVV10", "program": "The DFT code and BoltzTraP2 26.3.1", "known_error": "In our tests on 28 metals, its plasma frequencies missed the measured ones by 13% in the median and were mostly too high, most of all in the magnets Fe and FeSn, at 1.7 and 2.6 times the measured."}, "notes": ["BoltzTraP2 interpolated the bands from 995 irreducible k-points. The sums over the Fermi surface are at 300 K, without spin–orbit coupling. The plasma frequency is Drude's, unscreened. All electrons are taken to have one mean free path λ, which isn't calculated. Correlations that make electrons heavier are left out.", "These are the figures of the magnetic order that is given, and can change much with that order.", "The remaining notes are on the crystal's structure and ground state.", "r²SCAN puts Eu's filled 4f levels too high, which narrows the gap of a compound of divalent Eu or closes it, and its volume can be 5% too small."], "caution": "The crystal's structure or ground state is in some doubt; see the notes after the results.", "values": {"plasma_frequency_eV": 1.46, "rms_fermi_velocity_1e5_m_per_s": 2.66, "resistivity_times_mean_free_path_1e-16_ohm_m2": 82.3, "lowest_plasma_frequency_eV": 0.59, "highest_plasma_frequency_eV": 2.08, "resistivity_times_mean_free_path_along_best_axis_1e-16_ohm_m2": 60.5, "resistivity_times_mean_free_path_along_worst_axis_1e-16_ohm_m2": 211, "spin_polarisation_of_current_percent": -21}, "structure": {"cell": {"a": 4.655, "b": 21.529, "c": 14.592}, "sites": [["Eu", "4a", 0, 0, 0], ["Eu", "4c", 0, 0.0937, 0.25], ["Eu", "4c", 0, 0.9004, 0.25], ["Eu", "8f", 0, 0.2697, 0.1206], ["Cd", "8f", 0, 0.3696, 0.5836], ["Sb", "4c", 0, 0.7064, 0.25], ["Sb", "8f", 0, 0.1509, 0.5237], ["Sb", "8f", 0, 0.4978, 0.6499], ["F", "4c", 0, 0.3447, 0.25]], "relaxed_in": "r²SCAN+rVV10", "starting_structure": "a measured one from the Crystallography Open Database"}, "ground_state": {"method": "r²SCAN+rVV10", "program": "dft", "energy_above_hull_meV_per_atom": 0, "magnetic_order": "ferromagnetic", "kind_of_order_is_decided_in_this_method": false}, "notes_on_the_results": {"notes": ["The plasma frequency is 2.08 eV along c, 1.31 along a and 0.59 along b, with a root mean square of 1.46.", "The resistivity times λ is 60.5 × 10⁻¹⁶ Ω m² along c, 65.9 along a and 211 along b, with a harmonic mean of 82.3.", "The mean plasma frequency is 0.92 eV for the majority spin and 1.14 eV for the minority spin, which add in squares. In these sums the two spins have 0.30 and 0.02 states per eV and atom, with root-mean-square velocities of 1.74 and 7.51 × 10⁵ m/s. With one relaxation time, the current's spin polarisation is 21%, in favour of the minority spin.", "The remaining notes are on the crystal's structure and ground state.", "The magnetic order is undecided, since the lowest states are too close to rank with confidence.", "Spin–orbit coupling takes the ground state's density of states at the Fermi level from 0.33 to 0.81 per eV per atom. So large a change may come from a sharp peak, and is then unreliable.", "r²SCAN+rVV10 can choose the wrong magnetic order in a metal."]}, "run_times": {"this_property": ["r²SCAN+rVV10 single point with band energies, 18 runs (26 atoms, 144 k-points, spin-polarised): from 2.1 min (bands at 199 k-points) to 6.4 min (bands at 160 k-points) on 16 vCPUs, summing to 60 min.", "BoltzTraP2, band interpolation and Boltzmann transport, 5 runs (26 atoms): from 9 s (75 bands, 28 irreducible k-points) to 25 s (77 bands, 995 irreducible k-points) on 4 vCPUs (Intel Xeon), summing to 68 s.", "Together these used 16 vCPU-hours."]}}